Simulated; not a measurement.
{"formula": "Np2ZrS6", "space_group": "C2/m", "property": "Mössbauer parameters", "of": {"nucleus": "237Np"}, "method": {"name": "r²SCAN+rVV10", "program": "dft", "known_error": "In our tests its isomer shifts missed 6 measured ones by 6 mm/s on average, of a range of 92."}, "notes": ["The parameters are for atoms at rest. They are calculated with harder PAW data than usual. Velocities are for the γ ray of 59.54 keV. The coupling is eQVzz, for the ground level's tabulated quadrupole moment Q of +3886 mb (Stone, IAEA, INDC(NDS)-0833, 2021).", "The isomer shift is against NpAl₂, from the density at the nucleus by a straight line that is fitted to the measured shifts of 6 sites. So few sites, of which only one is in a metal, make the known error itself unsure. The one of Np(VI) was missed by 16 mm/s when it was left out of the fit. We haven't compared this nucleus's calculated couplings with measured ones.", "Spin–orbit coupling is left out, which can move the gradients at and beside Np. In our tests it moved some heavy elements' by next to nothing, and Bi's in Bi₂Se₃ by over half.", "The gradients are those of the magnetic state, whose order, uneven filling of the orbitals or slight distortion can give a site a gradient or an asymmetry that the structure's symmetry forbids.", "The remaining notes are on the crystal's structure and ground state.", "A partly filled 5f shell has several states in r²SCAN, and a calculation can end in one that is up to 0.1 eV per atom above the lowest, with another gap and another ranking of the magnetic orders.", "The ground state's moments on neptunium are the spins alone, without the orbital moments that spin–orbit coupling brings. The real moments on neptunium, and their order, may be quite different, or they may vanish.", "r²SCAN puts the filled 5f levels of neptunium too high and the empty ones too low, so the real gap may be much wider than r²SCAN's.", "r²SCAN+rVV10 can choose the wrong magnetic order, or give one to a crystal that really has none."], "caution": "The crystal's structure or ground state is in some doubt; see the notes after the results.", "values": {"sites": {"Np": {"isomer_shift_mm_per_s": -1, "quadrupole_coupling_mm_per_s": null}}}, "structure": {"cell": {"a": 15.441, "b": 3.957, "c": 7.005, "beta": 90.8}, "sites": [["Np", "4i", 0.3108, 0, 0.7289], ["Zr", "2a", 0, 0, 0], ["S", "4i", 0.1653, 0, -0.0023], ["S", "4i", 0.1616, 0, 0.5177], ["S", "4i", 0.4867, 0, 0.7603]], "relaxed_in": "r²SCAN+rVV10", "starting_structure": "a calculated one from the Alexandria database"}, "ground_state": {"method": "r²SCAN+rVV10", "program": "dft", "energy_above_hull_meV_per_atom": 88, "magnetic_order": "antiferromagnetic", "kind_of_order_is_decided_in_this_method": false}, "notes_on_the_results": {"notes": ["At Np the calculation gives a quadrupole coupling eQVzz of +27.00 mm/s, from Vzz = +13.8 towards a neighbouring S and η = 0.63, with Vzz in 10²¹ V/m².", "No quadrupole coupling is given as a value, since the f shell may be partly filled, and this calculation can't be relied on for which of its orbitals are filled.", "No hyperfine field is given, since at Np it usually comes mostly from the 5f electrons' orbital moment, which needs spin–orbit coupling.", "The remaining notes are on the crystal's structure and ground state.", "The crystal's relaxation moved far from the starting structure.", "The crystal's strongest bonds, judged by their lengths, formed layers before its relaxation, and now form a three-dimensional network.", "The magnetic order is undecided, since the lowest states are too close to rank with confidence.", "The gap depends on the order: in r²SCAN+rVV10 and on the same k-points, another state, with a net moment of 6.0 μB per formula unit, has a gap that is 0.16 eV narrower."]}, "run_times": {"this_property": ["r²SCAN+rVV10 single point with electric field gradients (18 atoms, 96 k-points, spin-polarised, 800 eV cutoff): 4.5 min on 16 vCPUs (Intel Xeon)."]}}